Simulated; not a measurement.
{"formula": "CaY2ScBi4", "space_group": "P2/m", "property": "orbital make-up of the electronic states", "method": {"name": "r²SCAN+rVV10, with Löwdin's projections of the states", "program": "our DFT code", "known_error": "In our tests on 61 crystals, our DFT code and VASP agreed within 0.05 eV on a centre and 1 point on a share nine times in ten, but another choice of orbitals often changes a share by 10 to 60% of itself, and typically moves a centre by 0.1 eV, or by 0.3 for an early metal's d and 0.7 for a metal's p."}, "notes": ["Our DFT code projects the states on free atoms' orbitals, made orthogonal by Löwdin's method, and our own script averages over energy, so counts and shares are approximate.", "A shell's centre is the mean energy of the middle 80% of its filled states, over all its element's atoms, and its marks are the means around their 10% and 90% points. Its count includes its share of the bonds, so a formally empty shell has one too.", "Energies are from the Fermi level, and states are counted down to −17 eV. A shell may have gaps between its marks, so its centre is a mean and needn't be a level. Weight in a distant band can pull a mark far out, and the centre too.", "Densities of states are of both spins, and are converged to about 5%, except beside narrow peaks and in dips. Those at the Fermi level are averaged over about 0.1 eV, so beside a steep edge they take in its tail.", "The rest of the states lies in shells that aren't named, such as most elements' outer s, or in no orbital, as between the atoms. Most metals' empty p shells aren't projected on, so their neighbours' counts and shares take in part of that weight.", "The empty d shell of Ca is projected on for the shares, and not for the counts.", "The d shells of Ca, Y and Sc are wide enough to take in part of the neighbours' states, so their weight in the filled states and at the Fermi level can be too high.", "These states are calculated without spin–orbit coupling, which would split Bi 6p."], "values": {"filled_shells": {"Y 4d": {"electrons_per_atom": 1.9, "centre_eV": null, "lower_mark_eV": null, "upper_mark_eV": -0.6}, "Sc 3d": {"electrons_per_atom": 1.7, "centre_eV": -1.41, "lower_mark_eV": null, "upper_mark_eV": -0.5}, "Bi 6s": {"electrons_per_atom": 1.7, "centre_eV": -10.22, "lower_mark_eV": -10.7, "upper_mark_eV": -9.5}, "Bi 6p": {"electrons_per_atom": 4.0, "centre_eV": -1.64, "lower_mark_eV": -3.0, "upper_mark_eV": -0.5}}, "states_at_the_fermi_level_per_eV_per_atom": 0.32, "mean_states_per_eV_per_atom_in_ranges_from_the_fermi_level": {"−1.5 to 0 eV": 1.02, "−0.3 to 0 eV": 0.42, "0 to 0.3 eV": 0.23, "0 to 1.5 eV": 0.19}, "shares_at_the_fermi_level_percent": {"Bi 6p": 65, "Y 4d": 15, "Sc 3d": 9, "Ca 3d": 8, "the rest": 2}, "states_at_the_fermi_level_per_eV_per_atom_of_its_element": {"Ca 3d": 0.22, "Y 4d": 0.2, "Sc 3d": 0.23, "Bi 6s": 0.003, "Bi 6p": 0.42}}, "structure": {"cell": {"a": 7.621, "b": 4.402, "c": 7.705, "beta": 109.23}, "sites": [["Ca", "1a", 0, 0, 0], ["Y", "1e", 0.5, 0.5, 0], ["Y", "1g", 0.5, 0, 0.5], ["Sc", "1f", 0, 0.5, 0.5], ["Bi", "2m", 0.2412, 0, 0.7383], ["Bi", "2n", 0.2485, 0.5, 0.2594]], "relaxed_in": "r²SCAN+rVV10", "starting_structure": "a calculated one from the Alexandria database"}, "ground_state": {"method": "r²SCAN+rVV10", "program": "our DFT code", "energy_above_hull_meV_per_atom": 50, "magnetic_order": "none"}, "notes_on_the_results": {"notes": ["Part of Y 4d lies far down, among the s bands, which pull its lower mark down to −7.7 eV, and can pull its centre too, which comes out at −1.83 eV, so neither is given as a value.", "Part of Sc 3d lies far down, among the s bands, which pull its lower mark down to −5.1 eV, so that isn't given as a value.", "Within 1.5 eV of the Fermi level the density of states, per eV and atom and averaged over about 0.1 eV, is highest (1.57) at −1.15 eV. It stays above half of that from −1.63 to −0.48 eV, which reaches beyond those 1.5 eV. Within 1.5 eV of the Fermi level it is lowest (0.093) at +0.65 eV."]}, "run_times": {"this_property": ["Our DFT code, r²SCAN+rVV10 single point with density of states, 2 runs (8 atoms, 200 k-points, 1,215-point k-mesh for the density of states): 40 to 50 s each on 16 vCPUs (AMD EPYC).", "Of these, the runs added for the analysis of the shells (methods run: r²SCAN+rVV10) used 11 vCPU-minutes.", "Of these, the runs added for the analysis of the Fermi level (methods run: r²SCAN+rVV10) used 13 vCPU-minutes.", "A calculation may also rest on runs that weren't added for it."]}}